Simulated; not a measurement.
{"material": "amorphous Ta₁O₂.₁₄N₀.₂₄ on InAs", "family": "amorphous insulators on silicon, germanium and other cubic channels", "design": {"channel": "InAs", "host": "Ta", "guest": null, "share": 0.5, "nitrogen": 0.1}, "what": "one periodic stack of amorphous Ta₁O₂.₁₄N₀.₂₄ and InAs(001), with two interfaces", "formula": "In48Ta44As40N12O104", "method": "A stack is periodic, with two abrupt interfaces on InAs(001), and has no native oxide, interlayer, hydrogen or fixed charge. Both of the channel's faces end in In. The insulator has just enough extra anions to take the electrons of the faces' cut bonds. The insulator was melted and quenched between the faces by the learned potential PET-MAD, with every mass set to 25 u, under restraints that keep the channel whole, its back bonds free of anions, the anions apart and the film unpolarised. Then r²SCAN relaxed it for up to about eight steps at one k-point, with the channel's inner planes held, and lined up the two sides by the potentials at their atoms. The insulator's edges are medians over 6 cells of the glass alone, which PET-MAD quenched and r²SCAN relaxed. They are from PBE0 with 1/ε∞ of exact exchange, in one snapshot of PET-MAD's zero-point and 300 K vibrations. The channel's edges are HSE06's at r²SCAN's lattice, with the valence edge raised as spin–orbit coupling raises r²SCAN's. The code is our DFT code, but for the channel's lattice and spin–orbit shift and the glass's ε∞, which are VASP's.", "check_against_measurements": {"summary": "This method failed its check, against internal photoemission from one group on 12 channels and photoemission from seven groups on silicon. Between channels, a change in the insulator's conduction edge over the channel's valence edge was 0.68 eV off (root mean square), where 0.5 was allowed and predicting no change gives 0.70. A change of insulator was 0.69 eV off for electrons, against 0.64, and 0.87 for holes, against 0.92. Without silica, both were about twice as far off as predicting no change. Against internal photoemission, the conduction edges of insulators other than silica lay 0.5 eV too low on silicon, on average, and 0.5 eV too high on germanium. Barriers for holes were 0.7 eV too high on average, and Al₂O₃'s and HfO₂'s on silicon 0.9 to 2.3 eV too high. Nine of the alloy channels weren't compared, SiGe among them. The channel's gap, which the barrier for electrons subtracts, is unchecked, as are the density, the permittivity and the bonds.", "properties": {}}, "caveats": ["The potential feels no long-range field, and it sets where the ions near the interface end up, and so the interface's dipole. Melting eight pairs again in r²SCAN moved their mean barriers by up to 0.7 eV, and the standard errors leave that out.", "A stack has a gap if r²SCAN gives it over 0.3 eV at its one k-point. The others are averaged in, and the mean is unsound if they are the majority.", "By our own rule, a cell is partly crystallised if its cations' strongest Bragg peak is over half a perfect crystal's. Glassy ones have 0.15 to 0.4 of it, and some lie between.", "The hybrid's gaps of these glasses can miss those of real films by about 2 eV either way. Silica's is 9.9 eV against a measured 8.9 (Afanas'ev and Stesmans, 2000)."], "this_stack": {"electron_barrier_ev": 2.032, "hole_barrier_ev": 2.516, "r2scan_gap_at_one_k_point_ev": 1.202}, "mean_of_all_stacks": {"electron_barrier_ev": 2.483, "hole_barrier_ev": 2.064, "percent_with_a_gap": 100.0}, "partly_crystallised": false, "strongest_bragg_peak_of_the_cations": 0.218, "mean_atom_of_the_channel_faces": {"bonds_to_insulator_anions": 2.438, "bonds_to_insulator_cations": 0.25, "bonds_along_the_face": 0.0, "share_with_under_four_bonds": 0.0}, "largest_force_left_ev_angstrom": 0.062, "quench_ps": 13.8, "structure_from_learned_potential": {"lattice_angstrom": [[12.219, 0.0, 0.0], [0.0, 12.219, 0.0], [0.0, 0.0, 33.745]], "sites_fractional": [["In", 0.0123, 0.9847, 0.4482], ["In", 0.1941, 0.2264, 0.4621], ["In", 0.0089, 0.5424, 0.4498], ["In", 0.2326, 0.7389, 0.4604], ["In", 0.4972, 0.0246, 0.4464], ["In", 0.7273, 0.2249, 0.4438], ["In", 0.5018, 0.5313, 0.4446], ["In", 0.7563, 0.829, 0.458], ["As", 0.1258, 0.3881, 0.411], ["As", 0.3611, 0.1493, 0.4081], ["As", 0.1333, 0.8624, 0.4033], ["As", 0.3606, 0.6393, 0.4047], ["As", 0.6261, 0.3851, 0.4075], ["As", 0.8852, 0.1242, 0.4062], ["As", 0.623, 0.8973, 0.4028], ["As", 0.8595, 0.6565, 0.412], ["In", 0.0073, 0.2597, 0.3628], ["In", 0.2544, 0.0049, 0.3629], ["In", 0.9965, 0.7487, 0.3614], ["In", 0.2502, 0.4986, 0.3616], ["In", 0.4995, 0.2544, 0.3622], ["In", 0.7591, 0.0083, 0.359], ["In", 0.5011, 0.754, 0.3615], ["In", 0.7577, 0.5107, 0.3636], ["As", 0.125, 0.125, 0.3168], ["As", 0.375, 0.375, 0.3168], ["As", 0.125, 0.625, 0.3168], ["As", 0.375, 0.875, 0.3168], ["As", 0.625, 0.125, 0.3168], ["As", 0.875, 0.375, 0.3168], ["As", 0.625, 0.625, 0.3168], ["As", 0.875, 0.875, 0.3168], ["In", 0.0, 0.0, 0.2716], ["In", 0.25, 0.25, 0.2716], ["In", 0.0, 0.5, 0.2716], ["In", 0.25, 0.75, 0.2716], ["In", 0.5, 0.0, 0.2716], ["In", 0.75, 0.25, 0.2716], ["In", 0.5, 0.5, 0.2716], ["In", 0.75, 0.75, 0.2716], ["As", 0.125, 0.375, 0.2263], ["As", 0.375, 0.125, 0.2263], ["As", 0.125, 0.875, 0.2263], ["As", 0.375, 0.625, 0.2263], ["As", 0.625, 0.375, 0.2263], ["As", 0.875, 0.125, 0.2263], ["As", 0.625, 0.875, 0.2263], ["As", 0.875, 0.625, 0.2263], ["In", 0.0, 0.25, 0.181], ["In", 0.25, 0.0, 0.181], ["In", 0.0, 0.75, 0.181], ["In", 0.25, 0.5, 0.181], ["In", 0.5, 0.25, 0.181], ["In", 0.75, 0.0, 0.181], ["In", 0.5, 0.75, 0.181], ["In", 0.75, 0.5, 0.181], ["As", 0.125, 0.125, 0.1358], ["As", 0.375, 0.375, 0.1358], ["As", 0.125, 0.625, 0.1358], ["As", 0.375, 0.875, 0.1358], ["As", 0.625, 0.125, 0.1358], ["As", 0.875, 0.375, 0.1358], ["As", 0.625, 0.625, 0.1358], ["As", 0.875, 0.875, 0.1358], ["In", 0.0057, 0.9944, 0.093], ["In", 0.2584, 0.2472, 0.0891], ["In", 0.9936, 0.5073, 0.0895], ["In", 0.2492, 0.7525, 0.0936], ["In", 0.5026, 0.9991, 0.0872], ["In", 0.7456, 0.2525, 0.093], ["In", 0.5017, 0.4978, 0.0917], ["In", 0.7479, 0.75, 0.0888], ["As", 0.1273, 0.3795, 0.0479], ["As", 0.3907, 0.1355, 0.0388], ["As", 0.1275, 0.8712, 0.0484], ["As", 0.3764, 0.6301, 0.0505], ["As", 0.618, 0.367, 0.0477], ["As", 0.8686, 0.1155, 0.0548], ["As", 0.635, 0.8777, 0.0404], ["As", 0.8656, 0.6247, 0.0396], ["In", 0.9855, 0.2504, 0.0138], ["In", 0.2336, 0.0222, 0.0073], ["In", 0.9941, 0.7613, 0.9991], ["In", 0.2307, 0.5294, 0.008], ["In", 0.5361, 0.246, 0.9861], ["In", 0.7846, 0.9979, 0.9958], ["In", 0.4971, 0.7491, 0.0027], ["In", 0.7563, 0.4627, 0.999], ["Ta", 0.9162, 0.3219, 0.5127], ["O", 0.9598, 0.1708, 0.808], ["O", 0.1774, 0.8854, 0.7619], ["Ta", 0.1512, 0.944, 0.7047], ["Ta", 0.1499, 0.6139, 0.9247], ["Ta", 0.9161, 0.1506, 0.7529], ["O", 0.3163, 0.9915, 0.5567], ["Ta", 0.4006, 0.4215, 0.8385], ["O", 0.5589, 0.1632, 0.7525], ["O", 0.8776, 0.8349, 0.6571], ["O", 0.7529, 0.0271, 0.6485], ["Ta", 0.6264, 0.9876, 0.6745], ["O", 0.5818, 0.4875, 0.5723], ["Ta", 0.4608, 0.4206, 0.5444], ["O", 0.4804, 0.7658, 0.5608], ["O", 0.3682, 0.3052, 0.5566], ["O", 0.1123, 0.6407, 0.9817], ["O", 0.8232, 0.6471, 0.708], ["Ta", 0.0489, 0.4283, 0.7486], ["O", 0.917, 0.0598, 0.7062], ["O", 0.6342, 0.8592, 0.5011], ["N", 0.7032, 0.4257, 0.7123], ["O", 0.9546, 0.6298, 0.5483], ["Ta", 0.0355, 0.1577, 0.5863], ["Ta", 0.9008, 0.8844, 0.8165], ["O", 0.7043, 0.948, 0.9446], ["O", 0.5782, 0.9941, 0.8807], ["Ta", 0.9086, 0.9845, 0.6547], ["N", 0.9441, 0.9124, 0.9735], ["O", 0.342, 0.7067, 0.5118], ["O", 0.7222, 0.2192, 0.5797], ["Ta", 0.8836, 0.5462, 0.5844], ["O", 0.4074, 0.5568, 0.8116], ["Ta", 0.103, 0.7363, 0.7547], ["O", 0.811, 0.9431, 0.8618], ["O", 0.4964, 0.9191, 0.6519], ["N", 0.2865, 0.9327, 0.6819], ["O", 0.3525, 0.9183, 0.8035], ["O", 0.2055, 0.4001, 0.7377], ["N", 0.0935, 0.6561, 0.4847], ["O", 0.1523, 0.0704, 0.7404], ["O", 0.9953, 0.2764, 0.7401], ["Ta", 0.3919, 0.6654, 0.7685], ["Ta", 0.0725, 0.3833, 0.6446], ["N", 0.1604, 0.8644, 0.5074], ["O", 0.9496, 0.5034, 0.8668], ["O", 0.83, 0.0114, 0.7829], ["O", 0.9248, 0.7562, 0.8493], ["O", 0.2193, 0.7512, 0.9135], ["Ta", 0.2656, 0.9787, 0.5028], ["Ta", 0.4977, 0.7915, 0.5052], ["O", 0.9572, 0.8426, 0.5513], ["O", 0.0659, 0.9802, 0.6603], ["O", 0.4364, 0.4513, 0.4927], ["Ta", 0.0741, 0.7418, 0.5316], ["Ta", 0.8714, 0.6497, 0.8858], ["O", 0.0791, 0.4495, 0.9233], ["O", 0.0789, 0.275, 0.8682], ["Ta", 0.0518, 0.132, 0.8496], ["O", 0.3592, 0.2519, 0.7013], ["O", 0.8039, 0.6586, 0.6126], ["O", 0.5205, 0.6244, 0.9609], ["O", 0.0902, 0.1246, 0.992], ["O", 0.1859, 0.1504, 0.5799], ["O", 0.8922, 0.4698, 0.7642], ["Ta", 0.7048, 0.8894, 0.8957], ["O", 0.5067, 0.1127, 0.5549], ["O", 0.8941, 0.1313, 0.9563], ["Ta", 0.9224, 0.4249, 0.9271], ["N", 0.1856, 0.9741, 0.9464], ["O", 0.038, 0.231, 0.6373], ["O", 0.1938, 0.0966, 0.8308], ["O", 0.2604, 0.3927, 0.8517], ["O", 0.4844, 0.2829, 0.8505], ["O", 0.7482, 0.4421, 0.629], ["O", 0.4451, 0.3878, 0.9721], ["O", 0.3711, 0.5391, 0.5692], ["O", 0.5875, 0.3125, 0.5357], ["O", 0.6365, 0.6119, 0.6646], ["Ta", 0.7728, 0.2348, 0.9438], ["Ta", 0.0958, 0.4351, 0.8586], ["Ta", 0.7633, 0.7169, 0.6625], ["O", 0.4795, 0.4036, 0.6863], ["Ta", 0.6254, 0.4583, 0.6667], ["O", 0.676, 0.3539, 0.9548], ["O", 0.6891, 0.1524, 0.9825], ["N", 0.9312, 0.0369, 0.6002], ["O", 0.1627, 0.0571, 0.4652], ["Ta", 0.2437, 0.0205, 0.7858], ["O", 0.5912, 0.9609, 0.8001], ["O", 0.2994, 0.1505, 0.5086], ["O", 0.4438, 0.0833, 0.8397], ["O", 0.8645, 0.3092, 0.8997], ["O", 0.7918, 0.2336, 0.502], ["O", 0.5737, 0.3308, 0.629], ["O", 0.5004, 0.7504, 0.7983], ["O", 0.4876, 0.1787, 0.9288], ["Ta", 0.8936, 0.9812, 0.5438], ["Ta", 0.6903, 0.372, 0.581], ["O", 0.6686, 0.8294, 0.672], ["O", 0.3795, 0.1842, 0.6203], ["O", 0.6597, 0.5955, 0.7743], ["O", 0.6966, 0.1795, 0.8979], ["O", 0.7757, 0.197, 0.7528], ["O", 0.9991, 0.6704, 0.918], ["O", 0.2472, 0.6951, 0.7779], ["O", 0.5946, 0.8033, 0.8607], ["Ta", 0.2953, 0.8755, 0.9282], ["O", 0.9751, 0.796, 0.7751], ["Ta", 0.3422, 0.6864, 0.5689], ["O", 0.7436, 0.0287, 0.5434], ["O", 0.0201, 0.9725, 0.8241], ["O", 0.0784, 0.4191, 0.8043], ["Ta", 0.3876, 0.825, 0.6694], ["O", 0.0111, 0.0596, 0.8956], ["O", 0.3865, 0.8476, 0.9702], ["O", 0.1015, 0.7866, 0.7029], ["O", 0.6131, 0.1284, 0.4783], ["O", 0.5535, 0.129, 0.6714], ["N", 0.4138, 0.3444, 0.7819], ["N", 0.398, 0.9094, 0.4805], ["O", 0.1849, 0.7022, 0.5685], ["O", 0.3472, 0.7387, 0.6251], ["O", 0.9848, 0.2879, 0.5644], ["O", 0.7561, 0.801, 0.7976], ["Ta", 0.6563, 0.7075, 0.8165], ["O", 0.0206, 0.4411, 0.6916], ["Ta", 0.5524, 0.1543, 0.8814], ["Ta", 0.6441, 0.1512, 0.5356], ["O", 0.9038, 0.4431, 0.4811], ["Ta", 0.6802, 0.0742, 0.777], ["O", 0.4631, 0.4806, 0.8864], ["O", 0.9973, 0.0849, 0.5307], ["O", 0.775, 0.7558, 0.9094], ["Ta", 0.4719, 0.1958, 0.7957], ["Ta", 0.3576, 0.3883, 0.7311], ["O", 0.3913, 0.5422, 0.7346], ["O", 0.0698, 0.5883, 0.7483], ["Ta", 0.3438, 0.1466, 0.5647], ["O", 0.3797, 0.9027, 0.8828], ["O", 0.8791, 0.9313, 0.4844], ["O", 0.2146, 0.399, 0.6438], ["O", 0.3511, 0.1197, 0.7708], ["O", 0.8219, 0.5411, 0.9298], ["O", 0.163, 0.5731, 0.8691], ["O", 0.4132, 0.7529, 0.7182], ["O", 0.0383, 0.2671, 0.4871], ["N", 0.8177, 0.4307, 0.5541], ["O", 0.0061, 0.4871, 0.6097], ["N", 0.8873, 0.3536, 0.9769], ["O", 0.6291, 0.1629, 0.8205], ["Ta", 0.4638, 0.2459, 0.6595], ["Ta", 0.7709, 0.5337, 0.7422], ["O", 0.545, 0.6724, 0.4759], ["Ta", 0.0242, 0.03, 0.952], ["O", 0.6591, 0.9922, 0.7269], ["Ta", 0.4359, 0.5092, 0.9412], ["Ta", 0.4808, 0.9183, 0.8372], ["N", 0.2854, 0.5445, 0.9469], ["O", 0.739, 0.6201, 0.8499]]}, "structure_after_r2scan": {"lattice_angstrom": [[12.219, 0.0, 0.0], [0.0, 12.219, 0.0], [0.0, 0.0, 33.745]], "sites_fractional": [["In", 0.0125, 0.9839, 0.4457], ["In", 0.2032, 0.2165, 0.4638], ["In", 0.0116, 0.5296, 0.4492], ["In", 0.2355, 0.7283, 0.4604], ["In", 0.4982, 0.0128, 0.4459], ["In", 0.7323, 0.2195, 0.4463], ["In", 0.4978, 0.5161, 0.4441], ["In", 0.7596, 0.8153, 0.4567], ["As", 0.1308, 0.3782, 0.4118], ["As", 0.3626, 0.1431, 0.4091], ["As", 0.1346, 0.856, 0.4039], ["As", 0.3614, 0.6322, 0.4047], ["As", 0.6287, 0.3766, 0.4085], ["As", 0.8864, 0.1239, 0.4055], ["As", 0.6261, 0.8897, 0.4025], ["As", 0.8611, 0.6471, 0.4128], ["In", 0.008, 0.26, 0.3624], ["In", 0.2525, 0.0018, 0.3632], ["In", 0.9947, 0.746, 0.3617], ["In", 0.247, 0.4955, 0.3614], ["In", 0.4984, 0.2518, 0.3625], ["In", 0.758, 0.007, 0.3591], ["In", 0.4995, 0.751, 0.3617], ["In", 0.7552, 0.5071, 0.3637], ["As", 0.125, 0.125, 0.3168], ["As", 0.375, 0.375, 0.3168], ["As", 0.125, 0.625, 0.3168], ["As", 0.375, 0.875, 0.3168], ["As", 0.625, 0.125, 0.3168], ["As", 0.875, 0.375, 0.3168], ["As", 0.625, 0.625, 0.3168], ["As", 0.875, 0.875, 0.3168], ["In", 0.0, 0.0, 0.2716], ["In", 0.25, 0.25, 0.2716], ["In", 0.0, 0.5, 0.2716], ["In", 0.25, 0.75, 0.2716], ["In", 0.5, 0.0, 0.2716], ["In", 0.75, 0.25, 0.2716], ["In", 0.5, 0.5, 0.2716], ["In", 0.75, 0.75, 0.2716], ["As", 0.125, 0.375, 0.2263], ["As", 0.375, 0.125, 0.2263], ["As", 0.125, 0.875, 0.2263], ["As", 0.375, 0.625, 0.2263], ["As", 0.625, 0.375, 0.2263], ["As", 0.875, 0.125, 0.2263], ["As", 0.625, 0.875, 0.2263], ["As", 0.875, 0.625, 0.2263], ["In", 0.0, 0.25, 0.181], ["In", 0.25, 0.0, 0.181], ["In", 0.0, 0.75, 0.181], ["In", 0.25, 0.5, 0.181], ["In", 0.5, 0.25, 0.181], ["In", 0.75, 0.0, 0.181], ["In", 0.5, 0.75, 0.181], ["In", 0.75, 0.5, 0.181], ["As", 0.125, 0.125, 0.1358], ["As", 0.375, 0.375, 0.1358], ["As", 0.125, 0.625, 0.1358], ["As", 0.375, 0.875, 0.1358], ["As", 0.625, 0.125, 0.1358], ["As", 0.875, 0.375, 0.1358], ["As", 0.625, 0.625, 0.1358], ["As", 0.875, 0.875, 0.1358], ["In", 0.008, 0.9916, 0.0925], ["In", 0.2603, 0.2441, 0.0892], ["In", 0.9956, 0.5041, 0.0891], ["In", 0.2526, 0.7492, 0.0931], ["In", 0.5037, 0.996, 0.0869], ["In", 0.747, 0.2511, 0.0921], ["In", 0.5061, 0.493, 0.0912], ["In", 0.7499, 0.7461, 0.0881], ["As", 0.1275, 0.373, 0.0476], ["As", 0.3902, 0.1303, 0.0382], ["As", 0.1282, 0.8645, 0.0476], ["As", 0.3769, 0.6226, 0.0501], ["As", 0.6195, 0.3627, 0.0453], ["As", 0.8659, 0.1079, 0.0546], ["As", 0.6327, 0.8707, 0.0396], ["As", 0.8651, 0.6165, 0.0387], ["In", 0.9861, 0.241, 0.0144], ["In", 0.233, 0.0152, 0.0063], ["In", 0.9964, 0.7507, 0.9986], ["In", 0.232, 0.5216, 0.0074], ["In", 0.5364, 0.2342, 0.9851], ["In", 0.7852, 0.9867, 0.9953], ["In", 0.4967, 0.7378, 0.0013], ["In", 0.7566, 0.4559, 0.9948], ["Ta", 0.928, 0.3098, 0.5156], ["O", 0.955, 0.1489, 0.8072], ["O", 0.1656, 0.8723, 0.7626], ["Ta", 0.1381, 0.9351, 0.7038], ["Ta", 0.1466, 0.5963, 0.9235], ["Ta", 0.9242, 0.1253, 0.7518], ["O", 0.3213, 0.9733, 0.556], ["Ta", 0.3995, 0.4053, 0.837], ["O", 0.5636, 0.1438, 0.7512], ["O", 0.8786, 0.8198, 0.6544], ["O", 0.773, 0.0288, 0.6575], ["Ta", 0.6317, 0.9856, 0.6739], ["O", 0.5849, 0.4756, 0.5635], ["Ta", 0.4563, 0.4057, 0.542], ["O", 0.4855, 0.7477, 0.5603], ["O", 0.3731, 0.2864, 0.558], ["O", 0.1128, 0.6277, 0.981], ["O", 0.8078, 0.6453, 0.7026], ["Ta", 0.0487, 0.412, 0.742], ["O", 0.9523, 0.0171, 0.7107], ["O", 0.6404, 0.8372, 0.5007], ["N", 0.6928, 0.4242, 0.7051], ["O", 0.9593, 0.6133, 0.5485], ["Ta", 0.035, 0.1317, 0.5862], ["Ta", 0.8992, 0.864, 0.8175], ["O", 0.7026, 0.9323, 0.9445], ["O", 0.5768, 0.9768, 0.8803], ["Ta", 0.9174, 0.9654, 0.6528], ["N", 0.9441, 0.9014, 0.973], ["O", 0.3444, 0.6943, 0.512], ["O", 0.7198, 0.2055, 0.579], ["Ta", 0.8736, 0.5369, 0.5827], ["O", 0.4062, 0.5398, 0.8102], ["Ta", 0.098, 0.7204, 0.7525], ["O", 0.8096, 0.9236, 0.8626], ["O", 0.488, 0.9267, 0.6592], ["N", 0.276, 0.9008, 0.6856], ["O", 0.3546, 0.8993, 0.8011], ["O", 0.2099, 0.3853, 0.7356], ["N", 0.0958, 0.6436, 0.4844], ["O", 0.1617, 0.06, 0.739], ["O", 0.9974, 0.2558, 0.7408], ["Ta", 0.3928, 0.6501, 0.7666], ["Ta", 0.0523, 0.3485, 0.6335], ["N", 0.1642, 0.8516, 0.5087], ["O", 0.9455, 0.4858, 0.866], ["O", 0.829, 0.9865, 0.7831], ["O", 0.9205, 0.7388, 0.8521], ["O", 0.2071, 0.7385, 0.9128], ["Ta", 0.2691, 0.9636, 0.5021], ["Ta", 0.5018, 0.7741, 0.505], ["O", 0.9528, 0.8259, 0.5461], ["O", 0.0765, 0.9669, 0.6536], ["O", 0.4251, 0.4302, 0.4904], ["Ta", 0.0761, 0.7273, 0.5311], ["Ta", 0.8635, 0.6319, 0.8871], ["O", 0.0808, 0.431, 0.9213], ["O", 0.0785, 0.2614, 0.8634], ["Ta", 0.0522, 0.1149, 0.848], ["O", 0.3715, 0.2362, 0.7008], ["O", 0.7912, 0.6578, 0.6058], ["O", 0.5195, 0.6099, 0.9601], ["O", 0.0886, 0.1149, 0.9914], ["O", 0.186, 0.1252, 0.5811], ["O", 0.8919, 0.4574, 0.753], ["Ta", 0.7013, 0.8726, 0.8959], ["O", 0.5072, 0.0933, 0.5561], ["O", 0.8925, 0.1173, 0.956], ["Ta", 0.9247, 0.4079, 0.9257], ["N", 0.1863, 0.9645, 0.9455], ["O", 0.0211, 0.1915, 0.6387], ["O", 0.1941, 0.076, 0.8293], ["O", 0.2577, 0.3804, 0.8485], ["O", 0.4847, 0.2645, 0.8486], ["O", 0.7384, 0.4456, 0.6228], ["O", 0.4441, 0.3754, 0.9709], ["O", 0.3727, 0.523, 0.5691], ["O", 0.5872, 0.2938, 0.5328], ["O", 0.6204, 0.613, 0.6584], ["Ta", 0.7722, 0.2203, 0.9426], ["Ta", 0.0914, 0.422, 0.8541], ["Ta", 0.752, 0.7128, 0.655], ["O", 0.4705, 0.3968, 0.6801], ["Ta", 0.6138, 0.4587, 0.6602], ["O", 0.676, 0.3392, 0.9533], ["O", 0.6882, 0.1391, 0.9816], ["N", 0.9289, 0.009, 0.5974], ["O", 0.1635, 0.0472, 0.4669], ["Ta", 0.2452, 0.002, 0.7841], ["O", 0.5913, 0.9411, 0.7993], ["O", 0.3047, 0.1349, 0.5096], ["O", 0.4461, 0.0655, 0.8383], ["O", 0.8674, 0.2905, 0.8992], ["O", 0.8077, 0.2196, 0.5024], ["O", 0.5686, 0.3275, 0.6235], ["O", 0.4989, 0.7319, 0.7985], ["O", 0.4872, 0.1627, 0.9277], ["Ta", 0.8894, 0.966, 0.5402], ["Ta", 0.6885, 0.3584, 0.5763], ["O", 0.6665, 0.835, 0.6545], ["O", 0.3824, 0.1622, 0.6211], ["O", 0.6625, 0.5787, 0.7728], ["O", 0.6957, 0.164, 0.8967], ["O", 0.7818, 0.163, 0.7462], ["O", 0.9921, 0.6459, 0.9197], ["O", 0.2468, 0.6791, 0.7729], ["O", 0.5931, 0.7858, 0.8604], ["Ta", 0.2902, 0.8596, 0.9268], ["O", 0.9734, 0.7676, 0.7785], ["Ta", 0.345, 0.6721, 0.569], ["O", 0.7398, 0.0102, 0.5432], ["O", 0.0173, 0.9529, 0.8256], ["O", 0.0728, 0.4138, 0.7998], ["Ta", 0.3913, 0.8133, 0.6702], ["O", 0.0122, 0.0509, 0.8952], ["O", 0.3805, 0.829, 0.9685], ["O", 0.0791, 0.7824, 0.703], ["O", 0.6177, 0.1164, 0.4786], ["O", 0.5725, 0.132, 0.6691], ["N", 0.4176, 0.3275, 0.7804], ["N", 0.4035, 0.895, 0.4803], ["O", 0.188, 0.6876, 0.5683], ["O", 0.3558, 0.7284, 0.6248], ["O", 0.9952, 0.2806, 0.5722], ["O", 0.755, 0.7797, 0.7983], ["Ta", 0.6539, 0.6863, 0.8161], ["O", 0.032, 0.4001, 0.6857], ["Ta", 0.5519, 0.1376, 0.8805], ["Ta", 0.6406, 0.1335, 0.5357], ["O", 0.9127, 0.4233, 0.4811], ["Ta", 0.682, 0.0522, 0.7761], ["O", 0.4608, 0.4629, 0.8853], ["O", 0.9872, 0.0818, 0.5308], ["O", 0.769, 0.7375, 0.9109], ["Ta", 0.4744, 0.1778, 0.7939], ["Ta", 0.3609, 0.3732, 0.7296], ["O", 0.4009, 0.5252, 0.7338], ["O", 0.0718, 0.5721, 0.7404], ["Ta", 0.3431, 0.1275, 0.5656], ["O", 0.377, 0.8845, 0.8813], ["O", 0.8783, 0.9279, 0.4814], ["O", 0.192, 0.36, 0.6262], ["O", 0.355, 0.1021, 0.7701], ["O", 0.8165, 0.5202, 0.9302], ["O", 0.1571, 0.5592, 0.8674], ["O", 0.4225, 0.7364, 0.7176], ["O", 0.0615, 0.2645, 0.495], ["N", 0.8221, 0.4128, 0.5524], ["O", 0.9815, 0.482, 0.6143], ["N", 0.8877, 0.3401, 0.976], ["O", 0.634, 0.1424, 0.8189], ["Ta", 0.4683, 0.2363, 0.6566], ["Ta", 0.7671, 0.5269, 0.736], ["O", 0.545, 0.6524, 0.4766], ["Ta", 0.0247, 0.0189, 0.9516], ["O", 0.6539, 0.9644, 0.7259], ["Ta", 0.4347, 0.4957, 0.9398], ["Ta", 0.4796, 0.8998, 0.8366], ["N", 0.2838, 0.5317, 0.9457], ["O", 0.7338, 0.6002, 0.8508]]}, "definitions": "The barrier for holes is the channel's valence edge less the insulator's, and that for electrons is the insulator's conduction edge less the channel's. By our own rule, the glass's valence edge passes over one filled level for every 20 anions, which in oxides usually puts it 0.2 to 0.7 eV under the highest, and with nitrogen can put it further. Its conduction edge passes over up to as many empty levels that are spread over fewer than ten atoms.", "run_times": ["r²SCAN and HSE06 on the channel's crystal in our DFT code (8 atoms): 52 s on 16 vCPUs (AMD EPYC).", "melt, quench and vibrations of the glass with PET-MAD, 6 runs (98 atoms): 808 to 2,066 s each on 4 vCPUs (AMD EPYC, Intel Xeon).", "r²SCAN relaxation of the glass in our DFT code, 6 runs (98 atoms): 106 to 384 s each on 16 vCPUs (AMD EPYC).", "levels of the glass in our DFT code, once with HSE06 and twice with dielectric-dependent PBE0, 6 runs (98 atoms): 179 to 394 s each on 16 vCPUs (AMD EPYC).", "melt and quench of the insulator on the channel with PET-MAD, 10 runs (248 atoms): 438 to 1,393 s each on 16 vCPUs (AMD EPYC, Intel Xeon).", "r²SCAN relaxation of the stack in our DFT code, 10 runs (248 atoms): 301 to 1,187 s each on 16 vCPUs (AMD EPYC, Intel Xeon)."]}